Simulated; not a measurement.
{"formula": "Mn3NbO8", "space_group": "Cc", "property": "effective masses", "method": {"name": "r²SCAN+U without spin–orbit coupling or phonons, as the bare bands' conductivity masses, averaged over each edge's carriers at 300 K", "program": "The DFT code and BoltzTraP2 26.3.1"}, "notes": ["A carrier's mass is the harmonic mean over directions.", "The distance to the next band is the least at one k-point, among the states within 0.1 eV of the edge.", "The masses are averaged over magnetic domains.", "The moments are held in their order, which a real crystal may have lost at 300 K. Another order, even of nearly the same energy, can halve or double a heavy mass.", "These masses can depend strongly on the U, and with the same U two codes differed by a quarter in one of our tests. Real carriers in such a crystal may hop as small polarons, which are left out.", "The remaining notes are on the crystal's structure and ground state.", "In our tests on oxides, the gap in r²SCAN with a U missed measured ones by 0.5 eV on average, and was about as often too wide as too narrow.", "r²SCAN+U can choose the wrong magnetic order, or give one to a crystal that really has none."], "caution": "Some of these results are doubtful; see the notes after them.", "structure": {"cell": {"a": 5.881, "b": 9.875, "c": 9.25, "beta": 92.34}, "sites": [["Mn", "4a", 0, 0.0824, 0], ["Mn", "4a", 0.002, 0.4165, 0.5008], ["Mn", "4a", 0.255, 0.1712, 0.5026], ["Nb", "4a", 0.2453, 0.3386, 0.7839], ["O", "4a", 0.0037, 0.0852, 0.3838], ["O", "4a", 0.0328, 0.2563, 0.6139], ["O", "4a", 0.2203, 0.4825, 0.6299], ["O", "4a", 0.2439, 0.3355, 0.3989], ["O", "4a", 0.2575, 0.0017, 0.0954], ["O", "4a", 0.2672, 0.1692, 0.8778], ["O", "4a", 0.4627, 0.259, 0.6234], ["O", "4a", 0.4946, 0.0878, 0.3928]], "relaxed_in": "r²SCAN+U (U = 1.7 eV on Mn)", "starting_structure": "a calculated one from the Materials Project"}, "values": {"electron_mass_mₑ": 8.9, "electron_masses_by_direction_mₑ": {"along b": 4.6, "at 6° from a": 11, "at 6° from the normal to the ab plane": 41}, "electron_density_of_states_mass_mₑ": 9.2, "effective_density_of_conduction_states_at_300_K_per_cm3": 7e+20, "distance_to_the_next_conduction_band_of_its_spin_eV": 0.01, "hole_mass_mₑ": 8.3, "hole_masses_by_direction_mₑ": {"along b": 4.8, "at 6° from a": 8.2, "at 6° from the normal to the ab plane": 31}, "hole_density_of_states_mass_mₑ": 7.1, "effective_density_of_valence_states_at_300_K_per_cm3": 4.7e+20, "distance_to_the_next_valence_band_of_its_spin_eV": 0.03}, "ground_state": {"method": "r²SCAN+U", "program": "dft", "energy_above_hull_meV_per_atom": 82, "magnetic_order": "antiferromagnetic"}, "notes_on_the_results": {"notes": ["The gap of these bands, 1.17 eV, is well under HSE06's, 2.33, but HSE06 can overstate the gaps of such compounds, so either may be the nearer.", "The magnetic cell is twice as large as the crystal's primitive cell. That folds the bands, so the next band can be the same one, brought from another wavevector."], "on_the_method": {"known_error": "We have no test on magnets or on bands as narrow as its electrons' and holes', whose masses depend strongly on the functional and the U, and whose real carriers often hop as small polarons."}}, "run_times": {"this_property": ["r²SCAN+U single point with band energies, 8 runs (48 atoms, 90 k-points, spin-polarised): from 51 s (bands at 1 k-point) to 5.9 min (bands at 160 k-points) on 16 vCPUs, summing to 33 min.", "BoltzTraP2, band interpolation and Boltzmann transport (48 atoms, 18 bands, 368 irreducible k-points): 8 s on 4 vCPUs (Intel Xeon).", "Together these used 8.9 vCPU-hours."]}}